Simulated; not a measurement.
{"formula": "MgV2Ir3Sb3", "space_group": "Cc", "property": "Mössbauer parameters", "of": {"nucleus": "193Ir"}, "method": {"name": "r²SCAN", "program": "dft", "known_error": "These runs use's own PAW data, which differ from the ground state's."}, "notes": ["Spin–orbit coupling is left out, which can move the gradients at and beside Ir and Sb. In our tests it moved some heavy elements' by next to nothing, and Bi's in Bi₂Se₃ by over half."], "caution": "The crystal's structure or ground state is in some doubt; see the notes after the results.", "structure": {"cell": {"a": 7.468, "b": 12.908, "c": 7.493, "beta": 109.67}, "sites": [["Mg", "4a", 0, 0.0855, 0], ["V", "4a", 0.0018, 0.2513, 0.5078], ["V", "4a", 0.0069, 0.4163, 0.0078], ["Ir", "4a", 0.3616, 0.4039, 0.1126], ["Ir", "4a", 0.3722, 0.2391, 0.6403], ["Ir", "4a", 0.3982, 0.0836, 0.1393], ["Sb", "4a", 0.2443, 0.0768, 0.7599], ["Sb", "4a", 0.2499, 0.2449, 0.2626], ["Sb", "4a", 0.2649, 0.4192, 0.7463]], "relaxed_in": "r²SCAN", "starting_structure": "a calculated one from the Open Quantum Materials Database"}, "values": {"sites": {"Ir1": {"isomer_shift_mm_per_s": 0.51, "quadrupole_splitting_mm_per_s": -1.83, "Vzz_1e21_V_per_m2": -11.0, "asymmetry": 0.69, "Vzz_axis": "at 84° to its shortest bond (to V)"}, "Ir2": {"isomer_shift_mm_per_s": 0.52, "quadrupole_splitting_mm_per_s": -0.95, "Vzz_1e21_V_per_m2": -6.08, "asymmetry": 0.27, "Vzz_axis": "along its bonds to Mg and Sb"}, "Ir3": {"isomer_shift_mm_per_s": 0.53, "quadrupole_splitting_mm_per_s": -0.9, "Vzz_1e21_V_per_m2": -5.83, "asymmetry": 0.15, "Vzz_axis": "along its bonds to Mg and Sb"}}, "mean_isomer_shift_mm_per_s": 0.52}, "ground_state": {"method": "r²SCAN", "program": "dft", "energy_above_hull_meV_per_atom": 0, "magnetic_order": "none"}, "notes_on_the_results": {"notes": ["The parameters are for atoms at rest. Velocities are for the γ ray of 73 keV. The splitting has the sign of eQVzz, for the ground level's tabulated quadrupole moment Q of +751 mb (Stone, IAEA, INDC(NDS)-0833, 2021). A site's number counts its element's sites in the structure's order.", "By Löwdin's projections in the DFT code, Ir1's d orbitals hold 8.26 electrons, and dxy + dx²−y² − (dxz + dyz)/2 − dz² is −0.16, with z along the axis of Vzz; Ir2's d orbitals hold 8.20 electrons, and dxy + dx²−y² − (dxz + dyz)/2 − dz² is −0.15, with z along the axis of Vzz; Ir3's d orbitals hold 8.20 electrons, and dxy + dx²−y² − (dxz + dyz)/2 − dz² is −0.14, with z along the axis of Vzz. These counts move charge from anions to cations, so they compare only between sites with like neighbours, and to about 0.03 electron. A positive imbalance makes Vzz more positive, but uneven p orbitals, which aren't counted, often outweigh it.", "The isomer shift is against Ir metal, from the density at the nucleus by a straight line that is fitted to the measured shifts of 7 sites. So few sites make the known error itself unsure, and five of them are complex ions, which we calculated in salts of our own choice.", "The remaining notes are on the crystal's structure and ground state.", "The ground state's band edges weren't searched for again with spin–orbit coupling, so its gap with that may be too wide.", "In r²SCAN, a gap as narrow as this crystal's is often half the real one, or less."]}, "run_times": {"this_property": ["r²SCAN single point with electric field gradients (18 atoms, 5×5×5 k-mesh): 60 s on 4 vCPUs (Intel Xeon).", "r²SCAN single point (18 atoms, 5×5×5 k-mesh): 28 s on 16 vCPUs (AMD EPYC).", "Together these used 11 vCPU-minutes."]}}